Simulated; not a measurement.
{"formula": "Ba2(O2)F2", "space_group": "C2/m", "property": "band gap", "method": {"name": "HSE06, without phonons or spin–orbit coupling, but for the values that name the coupling", "program": "dft"}, "notes": ["Coordinates of k are in the reciprocal axes of the conventional cell."], "structure": {"cell": {"a": 7.756, "b": 4.047, "c": 6.93, "beta": 96.12}, "sites": [["Ba", "4i", 0.1385, 0, 0.2334], ["O", "4i", 0.425, 0, 0.0571], ["F", "4i", 0.1713, 0, 0.621]], "relaxed_in": "r²SCAN", "starting_structure": "a calculated one from the Open Quantum Materials Database"}, "values": {"band_gap_eV": 5.03, "gap_type": "direct", "valence_top_at": "zone-boundary point k = (1, 0, 0)", "conduction_bottom_at": "zone-boundary point k = (1, 0, 0)", "least_direct_gap_eV": 5.03, "band_gap_with_spin_orbit_eV": 5.03}, "ground_state": {"method": "r²SCAN", "program": "dft", "energy_above_hull_meV_per_atom": 18, "band_gap_eV": 3.86, "magnetic_order": "none"}, "notes_on_the_results": {"notes": ["Spin–orbit coupling doesn't change the gap in r²SCAN on this structure, and so is taken not to change HSE06's."], "on_the_method": {"known_error": "In our tests on crystals other than halides to which it gave 4 to 6 eV, HSE06 missed 14 measured band gaps by 0.4 eV on average, nearly always too narrow, and 28 edges of absorption by as much, either way."}}, "run_times": {"this_property": ["HSE06 single point with band energies (6 atoms, 64 k-points, bands at 3 k-points): 10 s on 16 vCPUs (AMD EPYC).", "r²SCAN+SOC single point with band energies (6 atoms, 96 k-points, with a search for the band edges over many further k-points): 10 s on 16 vCPUs (AMD EPYC).", "Together these used 5.3 vCPU-minutes.", "Of these, the runs added for a study of the band edges with spin–orbit coupling (methods run: r²SCAN+SOC) used 2.7 vCPU-minutes.", "A calculation may also rest on runs that weren't added for it."]}}